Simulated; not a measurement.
{"material": "Mo(110) on KBr(110) (rock salt structure)", "family": "metal films on oxides and halides", "design": {"metal": "Mo(110)", "substrate": "KBr(110)"}, "interface": "Mo(110) on KBr(110) (rock salt structure)", "metal_structure": "bcc", "model": "A clean film on a clean face, at 0 K. It is strained to a common cell with at least six of its atoms to a layer, and never to a smaller one or a multiple of that, even where the two lattices match, so it usually meets the face at many different sites. The work of adhesion is the work to part them, or twice the metal's surface energy if that is less. The contact angle follows from it by the Young–Dupré equation.", "method": "r²SCAN+rVV10 with PAW at 450 eV, in the DFT code. The learned potential PET-MAD searched for the face's reconstruction and the film's placing, and DFT relaxed the lowest that it found, with the ceramic's lower half held and the film's outer layers rigid. There is no dipole correction. Each material's crystal and surface energy, and an insulator's band edges, were calculated once beforehand, and aren't among this design's timed runs.", "check_against_measurements": {"summary": "The work of adhesion was compared with published wetting, mostly read at second hand (Harding 1970, Ogino 1973, Li 1992, Gladkikh 2015, and others). Nearly all is of liquid drops, whose works were divided by 0.78, the median ratio of the liquids' measured tensions to the calculated surface energies. On 46 pairs, changes were 0.73 J/m² off, against 0.84 for predicting none, but changes of substrate alone were no better than predicting none, and Fe, Co and Ni on silica came out about 1 J/m² too low. So the least change is supported only for a change of metal. A single contact angle, fitted to all pairs, does better, at 0.60. Pairs that reacted in the laboratory were left out, though some are allowed here, such as Ti on MgO. The angle was not scored, and the height and the barrier are unchecked. Three pairs that were found later, on Y₂O₃ and BaTiO₃, were missed by 0.4 to 0.6 J/m², and leave those figures nearly as they are. Only 16 of the listed crystals were compared, so the rest are unchecked, as are films of Sb, Bi and compounds.", "properties": {"work of adhesion": {"bar": "missed, with an error in a change of 0.73 J/m² where at most 0.45 was allowed, and 73% of signs right where 80% were needed", "least_change_taken_as_resolved": "0.8 J/m²"}}, "failed": {"a work of adhesion's change between two substrates": "an error in a change of 0.68 J/m², against a bar of 0.45 and 0.60 for predicting no change"}}, "work_of_adhesion_J_per_m2": 0.58, "work_to_part_J_per_m2": 0.58, "work_to_part_before_sides_relax_J_per_m2": 0.7, "work_to_part_by_PET_MAD_J_per_m2": 0.29, "given_back_as_sides_relax_J_per_m2": {"film": 0.04, "ceramic": 0.08}, "contact_angle_degrees": 146, "metal_surface_energy_J_per_m2": 3.37, "ceramic_surface_energy_mean_of_both_faces_J_per_m2": 0.32, "first_layer_above_highest_ceramic_atom_angstrom": 2.42, "first_layer_to_nearest_ceramic_atom": {"Mo–Br": {"least_angstrom": 2.81, "mean_angstrom": 3.54, "film_atoms": 17, "film_atoms_near_the_least": 8, "near_means_within_angstrom": 0.35}, "Mo–K": {"least_angstrom": 3.35, "mean_angstrom": 3.91, "film_atoms": 17, "film_atoms_near_the_least": 7, "near_means_within_angstrom": 0.35}}, "in_the_top_angstrom_of_a_cell_of_the_bare_face": "1 Br and 1 K", "area_angstrom2": 120.9, "film_principal_strains": [0.0087, 0.0087], "angle_as_laid_between_film_shortest_in_plane_bond_and_face_shortest_repeat_degrees": 8.0, "k_mesh": [3, 3, 1], "electron_barrier_with_HSE06_edges_eV": 1.46, "ceramic_HSE06_gap_on_its_mesh_eV": 5.69, "barrier_range_over_the_middle_atoms_eV": 0.87, "barrier_definition": "The bulk's HSE06 conduction edge, lined up on the electrostatic potential at the slab's middle atoms, less the slab's r²SCAN+rVV10 Fermi level. The range is the span of those atoms' line-ups. That span is between single sites of a thin, relaxed slab, and isn't the mean's error. In 173 test designs the innermost atoms alone moved the mean by at most about 0.25 eV.", "bulk_HSE06_and_r2SCAN_edges_seconds_on_16_CPUs": 6, "crystals": ["KBr is indexed in Fm-3m, with a = 6.537 Å, as DFT relaxed it. It started from the Crystallography Open Database's entry 9008650, which PET-MAD relaxed first."], "structure_relaxed_by_PET_MAD": {"cell_angstrom": [[9.244, 6.537, 0.0], [-9.244, 6.537, 0.0], [0.0, 0.0, 27.595]], "elements": ["Br", "Br", "Br", "Br", "K", "K", "K", "K", "Br", "Br", "Br", "Br", "K", "K", "K", "K", "Br", "Br", "Br", "Br", "K", "K", "K", "K", "Br", "Br", "Br", "Br", "K", "K", "K", "K", "Mo", "Mo", "Mo", "Mo", "Mo", "Mo", "Mo", "Mo", "Mo", "Mo", "Mo", "Mo", "Mo", "Mo", "Mo", "Mo", "Mo", "Mo", "Mo", "Mo", "Mo", "Mo", "Mo", "Mo", "Mo", "Mo", "Mo", "Mo", "Mo", "Mo", "Mo", "Mo", "Mo", "Mo", "Mo", "Mo", "Mo", "Mo", "Mo", "Mo", "Mo", "Mo", "Mo", "Mo", "Mo", "Mo", "Mo", "Mo", "Mo", "Mo", "Mo", "Mo", "Mo", "Mo", "Mo", "Mo", "Mo", "Mo", "Mo", "Mo", "Mo", "Mo", "Mo", "Mo", "Mo", "Mo", "Mo", "Mo"], "positions_angstrom": [[-4.618, 9.803, 5.5], [0.005, 3.266, 5.5], [0.005, 9.803, 5.5], [-4.618, 3.266, 5.5], [-4.625, 6.532, 5.529], [-0.003, 13.068, 5.529], [-0.003, 6.532, 5.529], [4.619, 6.532, 5.529], [-2.311, 6.537, 7.754], [-6.933, 6.537, 7.754], [2.311, 6.537, 7.754], [6.933, 6.537, 7.754], [-2.311, 9.805, 7.754], [2.311, 3.268, 7.754], [2.311, 9.805, 7.754], [-2.311, 3.268, 7.754], [4.63, 3.249, 10.128], [-0.001, 3.296, 10.115], [-0.007, 9.831, 10.081], [-4.642, 3.329, 10.138], [-4.618, 6.558, 10.103], [-0.045, 0.023, 10.068], [0.045, 6.565, 10.067], [4.617, 6.56, 10.197], [-2.555, 6.722, 13.216], [-6.835, 6.57, 13.226], [2.177, 6.638, 12.498], [7.04, 6.563, 12.476], [-2.258, 9.936, 12.358], [2.322, 3.402, 12.359], [2.242, 9.794, 12.368], [-2.312, 3.244, 12.36], [-5.201, 15.91, 15.543], [-1.918, 12.786, 15.379], [-2.514, 15.549, 15.586], [-3.034, 18.225, 15.46], [1.309, 9.71, 15.58], [0.733, 12.484, 15.459], [0.191, 15.134, 15.545], [-0.299, 17.81, 15.544], [-0.835, 20.45, 15.46], [3.52, 12.004, 15.483], [2.925, 14.711, 15.469], [2.408, 17.399, 15.581], [1.805, 20.154, 15.381], [5.614, 14.398, 15.48], [5.09, 17.028, 15.538], [-4.675, 13.205, 15.557], [-1.42, 10.159, 15.586], [-6.305, 14.736, 17.636], [-3.04, 11.676, 17.635], [-3.568, 14.329, 17.621], [-4.139, 17.055, 17.649], [0.237, 8.571, 17.624], [-0.338, 11.304, 17.626], [-0.87, 13.952, 17.617], [-1.427, 16.684, 17.639], [-1.967, 19.366, 17.611], [2.391, 10.918, 17.619], [1.865, 13.58, 17.612], [1.328, 16.264, 17.637], [0.77, 18.993, 17.617], [4.572, 13.204, 17.601], [4.04, 15.892, 17.647], [3.468, 18.618, 17.624], [6.754, 15.492, 17.619], [-5.221, 15.895, 19.872], [-1.958, 12.819, 19.872], [-2.502, 15.511, 19.872], [-3.046, 18.202, 19.872], [1.304, 9.743, 19.872], [0.761, 12.435, 19.872], [0.217, 15.126, 19.872], [-0.327, 17.818, 19.872], [-0.871, 20.509, 19.872], [3.48, 12.05, 19.872], [2.936, 14.742, 19.872], [2.392, 17.433, 19.872], [1.848, 20.125, 19.872], [5.655, 14.357, 19.872], [5.111, 17.049, 19.872], [-4.677, 13.204, 19.872], [-1.414, 10.128, 19.872], [-6.308, 14.742, 22.095], [-3.046, 11.666, 22.095], [-3.59, 14.357, 22.095], [-4.133, 17.049, 22.095], [0.217, 8.59, 22.095], [-0.327, 11.281, 22.095], [-0.871, 13.973, 22.095], [-1.414, 16.664, 22.095], [-1.958, 19.356, 22.095], [2.392, 10.897, 22.095], [1.848, 13.588, 22.095], [1.304, 16.28, 22.095], [0.761, 18.971, 22.095], [4.567, 13.204, 22.095], [4.023, 15.895, 22.095], [3.48, 18.587, 22.095], [6.742, 15.511, 22.095]]}, "structure_relaxed_by_DFT": {"cell_angstrom": [[9.244, 6.537, 0.0], [-9.244, 6.537, 0.0], [0.0, 0.0, 27.595]], "elements": ["Br", "Br", "Br", "Br", "K", "K", "K", "K", "Br", "Br", "Br", "Br", "K", "K", "K", "K", "Br", "Br", "Br", "Br", "K", "K", "K", "K", "Br", "Br", "Br", "Br", "K", "K", "K", "K", "Mo", "Mo", "Mo", "Mo", "Mo", "Mo", "Mo", "Mo", "Mo", "Mo", "Mo", "Mo", "Mo", "Mo", "Mo", "Mo", "Mo", "Mo", "Mo", "Mo", "Mo", "Mo", "Mo", "Mo", "Mo", "Mo", "Mo", "Mo", "Mo", "Mo", "Mo", "Mo", "Mo", "Mo", "Mo", "Mo", "Mo", "Mo", "Mo", "Mo", "Mo", "Mo", "Mo", "Mo", "Mo", "Mo", "Mo", "Mo", "Mo", "Mo", "Mo", "Mo", "Mo", "Mo", "Mo", "Mo", "Mo", "Mo", "Mo", "Mo", "Mo", "Mo", "Mo", "Mo", "Mo", "Mo", "Mo", "Mo"], "positions_angstrom": [[-4.618, 9.803, 5.5], [0.005, 3.266, 5.5], [0.005, 9.803, 5.5], [-4.618, 3.266, 5.5], [-4.625, 6.532, 5.529], [-0.003, 13.068, 5.529], [-0.003, 6.532, 5.529], [4.619, 6.532, 5.529], [-2.311, 6.537, 7.754], [-6.933, 6.537, 7.754], [2.311, 6.537, 7.754], [6.933, 6.537, 7.754], [-2.311, 9.805, 7.754], [2.311, 3.268, 7.754], [2.311, 9.805, 7.754], [-2.311, 3.268, 7.754], [4.619, 3.264, 10.089], [-0.012, 3.304, 10.084], [-0.007, 9.838, 10.079], [-4.635, 3.342, 10.087], [-4.636, 6.572, 10.215], [-0.02, 0.025, 10.165], [0.014, 6.58, 10.16], [4.615, 6.573, 10.241], [-2.659, 6.708, 13.055], [-6.741, 6.524, 13.071], [2.217, 6.627, 12.562], [7.002, 6.579, 12.549], [-2.309, 9.916, 12.32], [2.295, 3.37, 12.296], [2.29, 9.826, 12.319], [-2.336, 3.305, 12.31], [-5.214, 15.904, 15.508], [-1.943, 12.807, 15.367], [-2.501, 15.525, 15.551], [-3.015, 18.194, 15.466], [1.313, 9.705, 15.543], [0.742, 12.472, 15.476], [0.197, 15.155, 15.508], [-0.3, 17.775, 15.514], [-0.841, 20.467, 15.483], [3.502, 11.988, 15.464], [2.913, 14.732, 15.47], [2.4, 17.4, 15.544], [1.843, 20.124, 15.374], [5.647, 14.397, 15.461], [5.111, 17.02, 15.506], [-4.673, 13.194, 15.526], [-1.41, 10.142, 15.544], [-6.294, 14.738, 17.622], [-3.045, 11.662, 17.62], [-3.573, 14.335, 17.614], [-4.14, 17.047, 17.622], [0.243, 8.569, 17.605], [-0.341, 11.292, 17.605], [-0.862, 13.957, 17.619], [-1.408, 16.667, 17.621], [-1.954, 19.348, 17.611], [2.394, 10.897, 17.61], [1.858, 13.587, 17.608], [1.314, 16.269, 17.62], [0.769, 18.98, 17.619], [4.575, 13.2, 17.593], [4.045, 15.889, 17.618], [3.477, 18.598, 17.612], [6.754, 15.505, 17.611], [-5.214, 15.892, 19.828], [-1.951, 12.816, 19.828], [-2.495, 15.507, 19.828], [-3.039, 18.199, 19.828], [1.311, 9.74, 19.828], [0.768, 12.431, 19.828], [0.224, 15.123, 19.828], [-0.32, 17.814, 19.828], [-0.864, 20.506, 19.828], [3.486, 12.047, 19.828], [2.943, 14.738, 19.828], [2.399, 17.43, 19.828], [1.855, 20.121, 19.828], [5.662, 14.354, 19.828], [5.118, 17.045, 19.828], [-4.67, 13.2, 19.828], [-1.408, 10.124, 19.828], [-6.302, 14.738, 22.051], [-3.039, 11.662, 22.051], [-3.583, 14.354, 22.051], [-4.126, 17.045, 22.051], [0.224, 8.586, 22.051], [-0.32, 11.278, 22.051], [-0.864, 13.969, 22.051], [-1.408, 16.661, 22.051], [-1.951, 19.352, 22.051], [2.399, 10.893, 22.051], [1.855, 13.585, 22.051], [1.311, 16.276, 22.051], [0.768, 18.968, 22.051], [4.574, 13.2, 22.051], [4.03, 15.892, 22.051], [3.486, 18.583, 22.051], [6.749, 15.507, 22.051]]}, "notes_on_the_results": {"warnings": ["The ceramic's top, from which the height is taken, is at its highest Br, and 0.65 Å above the bare face's. Of the atoms in its outer 1 Å, 4 of 4 Br have risen by 0.16 to 0.66 Å. The rest have kept their heights within 0.1 Å."]}, "run_times": ["search of a film's placings with PET-MAD (100 atoms): 44 s on 16 vCPUs (AMD EPYC).", "r²SCAN+rVV10 relaxation of a slab, 5 runs (32 to 100 atoms): 31 to 709 s each on 16 vCPUs (AMD EPYC, Intel Xeon).", "r²SCAN+rVV10 levels of a slab (100 atoms): 164 s on 16 vCPUs (Intel Xeon)."]}